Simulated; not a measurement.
{"material": "Pb(111) on B-ended TiB₂(0001) (aluminium diboride structure)", "family": "metal films on borides", "design": {"metal": "Pb(111)", "substrate": "TiB2(0001):B"}, "interface": "Pb(111) on B-ended TiB₂(0001) (aluminium diboride structure)", "metal_structure": "fcc", "model": "A clean film on a clean face, at 0 K. It is strained to a common cell with at least six of its atoms to a layer, and never to a smaller one or a multiple of that, even where the two lattices match, so it usually meets the face at many different sites. The work of adhesion is the work to part them, or twice the metal's surface energy if that is less. The contact angle follows from it by the Young–Dupré equation.", "method": "r²SCAN+rVV10 with PAW at 450 eV, in the DFT code. The learned potential PET-MAD searched for the face's reconstruction and the film's placing, and DFT relaxed the lowest that it found, with the ceramic's lower half held and the film's outer layers rigid. There is no dipole correction. Each material's crystal and surface energy, and an insulator's band edges, were calculated once beforehand, and aren't among this design's timed runs.", "check_against_measurements": {"summary": "The work of adhesion was compared with published wetting, mostly read at second hand (Samsonov 1973, Passerone 2006 and 2007, and others). Nearly all is of liquid drops, whose works were divided by 0.78, the median ratio of the liquids' measured tensions to the calculated surface energies. On 18 pairs, changes were 1.21 J/m² off, against 1.36 for predicting none. All 18 were calculated to wet fully, though 13 were measured at over 90°, perhaps on oxidised faces. Each value is then twice the metal's surface energy, whatever the substrate. With one disputed pair, Cu on TiB₂, the method is no better than predicting no change. The height is unchecked. Those pairs are all on TiB₂, ZrB₂ and HfB₂, so the other borides are unchecked, as are films of Sb, Bi and compounds.", "properties": {"work of adhesion": {"bar": "missed, with an error in a change of 1.21 J/m² where at most 0.45 was allowed, and 55% of signs right where 80% were needed", "least_change_taken_as_resolved": "1.3 J/m²"}}}, "work_of_adhesion_J_per_m2": 0.93, "work_to_part_J_per_m2": 2.15, "work_to_part_before_sides_relax_J_per_m2": 2.39, "work_to_part_by_PET_MAD_J_per_m2": 1.33, "given_back_as_sides_relax_J_per_m2": {"film": 0.2, "ceramic": 0.05}, "contact_angle_degrees": 0, "metal_surface_energy_J_per_m2": 0.47, "ceramic_surface_energy_mean_of_both_faces_J_per_m2": 4.68, "first_layer_above_highest_ceramic_atom_angstrom": 2.43, "first_layer_to_nearest_ceramic_atom": {"Pb–Ti": {"least_angstrom": 3.63, "mean_angstrom": 4.16, "film_atoms": 7, "film_atoms_near_the_least": 1, "near_means_within_angstrom": 0.35}, "Pb–B": {"least_angstrom": 2.56, "mean_angstrom": 2.59, "film_atoms": 7, "film_atoms_near_the_least": 7, "near_means_within_angstrom": 0.35}}, "in_the_top_angstrom_of_a_cell_of_the_bare_face": "2 B", "area_angstrom2": 71.2, "film_principal_strains": [-0.0216, -0.0216], "angle_as_laid_between_film_shortest_in_plane_bond_and_face_shortest_repeat_degrees": 19.1, "k_mesh": [3, 3, 1], "structure_relaxed_by_PET_MAD": {"cell_angstrom": [[9.068, 0.0, 0.0], [-4.534, 7.853, 0.0], [0.0, 0.0, 30.476]], "elements": ["Ti", "Ti", "Ti", "Ti", "Ti", "Ti", "Ti", "Ti", "Ti", "B", "B", "B", "B", "B", "B", "B", "B", "B", "B", "B", "B", "B", "B", "B", "B", "B", "B", "Ti", "Ti", "Ti", "Ti", "Ti", "Ti", "Ti", "Ti", "Ti", "B", "B", "B", "B", "B", "B", "B", "B", "B", "B", "B", "B", "B", "B", "B", "B", "B", "B", "Ti", "Ti", "Ti", "Ti", "Ti", "Ti", "Ti", "Ti", "Ti", "B", "B", "B", "B", "B", "B", "B", "B", "B", "B", "B", "B", "B", "B", "B", "B", "B", "B", "Pb", "Pb", "Pb", "Pb", "Pb", "Pb", "Pb", "Pb", "Pb", "Pb", "Pb", "Pb", "Pb", "Pb", "Pb", "Pb", "Pb", "Pb", "Pb", "Pb", "Pb", "Pb", "Pb", "Pb", "Pb", "Pb", "Pb", "Pb"], "positions_angstrom": [[0.0, 0.0, 5.5], [-1.511, 2.618, 5.5], [-3.022, 5.235, 5.5], [3.023, 0.0, 5.5], [1.512, 2.618, 5.5], [0.0, 5.235, 5.5], [6.045, 0.0, 5.5], [4.534, 2.618, 5.5], [3.023, 5.235, 5.5], [0.0, 1.745, 7.03], [-1.511, 4.363, 7.03], [-3.022, 6.98, 7.03], [3.023, 1.745, 7.03], [1.511, 4.363, 7.03], [0.0, 6.98, 7.03], [6.045, 1.745, 7.03], [4.534, 4.363, 7.03], [3.023, 6.98, 7.03], [1.511, 0.873, 7.03], [0.0, 3.49, 7.03], [-1.511, 6.108, 7.03], [4.534, 0.873, 7.03], [3.023, 3.49, 7.03], [1.511, 6.108, 7.03], [7.556, 0.873, 7.03], [6.045, 3.49, 7.03], [4.534, 6.108, 7.03], [0.0, 0.0, 8.648], [-1.511, 2.618, 8.648], [-3.022, 5.235, 8.648], [3.022, 0.0, 8.648], [1.511, 2.618, 8.648], [0.0, 5.235, 8.648], [6.045, 0.0, 8.648], [4.534, 2.618, 8.648], [3.022, 5.235, 8.648], [0.003, 1.742, 10.255], [-1.509, 4.364, 10.255], [-3.021, 6.979, 10.261], [3.024, 1.744, 10.262], [1.514, 4.362, 10.259], [0.002, 6.98, 10.261], [6.044, 1.743, 10.256], [4.535, 4.363, 10.259], [3.023, 6.978, 10.259], [1.513, 0.871, 10.258], [0.004, 3.49, 10.255], [-1.509, 6.109, 10.258], [4.534, 0.872, 10.259], [3.024, 3.49, 10.26], [1.513, 6.107, 10.261], [7.557, 0.87, 10.255], [6.044, 3.492, 10.255], [4.535, 6.108, 10.261], [-0.004, -0.004, 11.896], [-1.509, 2.617, 11.86], [-3.013, 5.236, 11.896], [3.025, -0.001, 11.906], [1.513, 2.61, 11.895], [0.008, 5.229, 11.895], [6.042, 0.003, 11.898], [4.538, 2.624, 11.898], [3.026, 5.234, 11.906], [0.003, 1.738, 13.43], [-1.502, 4.363, 13.431], [-3.02, 6.98, 13.459], [3.027, 1.744, 13.463], [1.518, 4.362, 13.438], [0.002, 6.979, 13.459], [6.045, 1.748, 13.435], [4.537, 4.366, 13.442], [3.023, 6.977, 13.438], [1.516, 0.868, 13.438], [0.009, 3.485, 13.43], [-1.505, 6.109, 13.438], [4.534, 0.873, 13.438], [3.026, 3.489, 13.456], [1.514, 6.108, 13.463], [7.555, 0.869, 13.433], [6.051, 3.494, 13.435], [4.537, 6.106, 13.462], [5.726, 8.192, 15.89], [2.471, 7.025, 15.898], [8.249, 5.998, 15.885], [3.069, 10.448, 15.544], [8.892, 9.267, 15.898], [0.433, 12.692, 15.9], [6.361, 11.603, 15.883], [7.709, 7.768, 19.155], [4.47, 6.647, 19.183], [10.301, 5.522, 19.167], [5.117, 10.01, 19.164], [1.878, 8.891, 19.155], [2.529, 12.255, 19.166], [8.357, 11.135, 19.17], [9.668, 7.398, 22.116], [6.429, 6.276, 22.116], [3.191, 5.154, 22.116], [7.077, 9.642, 22.116], [3.838, 8.52, 22.116], [4.486, 11.886, 22.116], [1.248, 10.764, 22.116], [5.782, 8.146, 24.976], [2.543, 7.024, 24.976], [8.372, 5.902, 24.976], [3.191, 10.39, 24.976], [9.02, 9.268, 24.976], [0.6, 12.633, 24.976], [6.429, 11.512, 24.976]]}, "structure_relaxed_by_DFT": {"cell_angstrom": [[9.068, 0.0, 0.0], [-4.534, 7.853, 0.0], [0.0, 0.0, 30.476]], "elements": ["Ti", "Ti", "Ti", "Ti", "Ti", "Ti", "Ti", "Ti", "Ti", "B", "B", "B", "B", "B", "B", "B", "B", "B", "B", "B", "B", "B", "B", "B", "B", "B", "B", "Ti", "Ti", "Ti", "Ti", "Ti", "Ti", "Ti", "Ti", "Ti", "B", "B", "B", "B", "B", "B", "B", "B", "B", "B", "B", "B", "B", "B", "B", "B", "B", "B", "Ti", "Ti", "Ti", "Ti", "Ti", "Ti", "Ti", "Ti", "Ti", "B", "B", "B", "B", "B", "B", "B", "B", "B", "B", "B", "B", "B", "B", "B", "B", "B", "B", "Pb", "Pb", "Pb", "Pb", "Pb", "Pb", "Pb", "Pb", "Pb", "Pb", "Pb", "Pb", "Pb", "Pb", "Pb", "Pb", "Pb", "Pb", "Pb", "Pb", "Pb", "Pb", "Pb", "Pb", "Pb", "Pb", "Pb", "Pb"], "positions_angstrom": [[0.0, 0.0, 5.5], [-1.511, 2.618, 5.5], [-3.022, 5.235, 5.5], [3.023, 0.0, 5.5], [1.512, 2.618, 5.5], [0.0, 5.235, 5.5], [6.045, 0.0, 5.5], [4.534, 2.618, 5.5], [3.023, 5.235, 5.5], [0.0, 1.745, 7.03], [-1.511, 4.363, 7.03], [-3.022, 6.98, 7.03], [3.023, 1.745, 7.03], [1.511, 4.363, 7.03], [0.0, 6.98, 7.03], [6.045, 1.745, 7.03], [4.534, 4.363, 7.03], [3.023, 6.98, 7.03], [1.511, 0.873, 7.03], [0.0, 3.49, 7.03], [-1.511, 6.108, 7.03], [4.534, 0.873, 7.03], [3.023, 3.49, 7.03], [1.511, 6.108, 7.03], [7.556, 0.873, 7.03], [6.045, 3.49, 7.03], [4.534, 6.108, 7.03], [0.0, 0.0, 8.648], [-1.511, 2.618, 8.648], [-3.022, 5.235, 8.648], [3.022, 0.0, 8.648], [1.511, 2.618, 8.648], [0.0, 5.235, 8.648], [6.045, 0.0, 8.648], [4.534, 2.618, 8.648], [3.022, 5.235, 8.648], [0.002, 1.743, 10.256], [-1.511, 4.364, 10.256], [-3.022, 6.98, 10.262], [3.023, 1.745, 10.261], [1.513, 4.363, 10.262], [0.0, 6.98, 10.262], [6.043, 1.743, 10.257], [4.533, 4.363, 10.262], [3.022, 6.978, 10.262], [1.512, 0.871, 10.262], [0.002, 3.49, 10.256], [-1.511, 6.108, 10.261], [4.533, 0.871, 10.262], [3.023, 3.49, 10.262], [1.512, 6.107, 10.262], [7.556, 0.869, 10.256], [6.043, 3.49, 10.257], [4.534, 6.107, 10.262], [-0.0, -0.003, 11.886], [-1.511, 2.616, 11.834], [-3.024, 5.236, 11.885], [3.023, -0.002, 11.89], [1.514, 2.617, 11.884], [0.002, 5.234, 11.883], [6.045, -0.004, 11.888], [4.534, 2.618, 11.886], [3.023, 5.234, 11.893], [-0.001, 1.743, 13.41], [-1.509, 4.359, 13.413], [-3.023, 6.98, 13.44], [3.025, 1.745, 13.439], [1.514, 4.36, 13.44], [0.0, 6.975, 13.441], [6.047, 1.746, 13.414], [4.536, 4.364, 13.44], [3.02, 6.978, 13.447], [1.513, 0.87, 13.435], [0.001, 3.486, 13.409], [-1.51, 6.106, 13.432], [4.533, 0.871, 13.434], [3.022, 3.487, 13.444], [1.51, 6.107, 13.446], [7.555, 0.873, 13.412], [6.049, 3.489, 13.414], [4.537, 6.107, 13.443], [5.739, 8.223, 15.942], [2.472, 7.002, 15.972], [8.16, 6.036, 15.933], [3.052, 10.459, 15.463], [8.874, 9.215, 15.941], [0.348, 12.682, 15.951], [6.352, 11.665, 15.947], [7.714, 7.775, 19.062], [4.455, 6.663, 19.056], [10.312, 5.513, 19.069], [5.126, 10.023, 19.075], [1.886, 8.892, 19.079], [2.53, 12.267, 19.093], [8.377, 11.163, 19.06], [9.66, 7.397, 21.978], [6.422, 6.275, 21.978], [3.183, 5.153, 21.978], [7.069, 9.64, 21.978], [3.831, 8.518, 21.978], [4.479, 11.884, 21.978], [1.24, 10.762, 21.978], [5.774, 8.145, 24.838], [2.536, 7.023, 24.838], [8.365, 5.901, 24.838], [3.183, 10.388, 24.838], [9.012, 9.266, 24.838], [0.592, 12.632, 24.838], [6.422, 11.51, 24.838]]}, "work_of_adhesion_is_capped": "The calculated work to part is larger than the metal's own work of cohesion, so the work of adhesion is the latter. The work to part is the interface's, and a margin of under about 0.1 J/m² doesn't settle which would break first.", "run_times": ["search of a film's placings with PET-MAD (109 atoms): 54 s on 16 vCPUs (AMD EPYC).", "r²SCAN+rVV10 relaxation of a slab, 5 runs (28 to 109 atoms): 30 to 192 s each on 16 vCPUs (AMD EPYC, Intel Xeon)."]}